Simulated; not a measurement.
{"formula": "Sr3Si2P4", "space_group": "C2/c", "property": "band gap under pressure", "method": {"name": "r²SCAN+rVV10, from cells of slightly less and more volume with the shape and atoms relaxed, at 0 K", "program": "dft", "known_error": "In our tests of r²SCAN on nine mostly stiff crystals without moments, the gap's dE/d ln V was on average 1.0 eV from the measured one and its dE/dP 7 meV per GPa, though a soft crystal's error per GPa can be many times that."}, "notes": ["The remaining notes are on the crystal's structure and ground state.", "The gap in r²SCAN+rVV10 is typically 20 to 30% too narrow, by our tests."], "structure": {"cell": {"a": 9.009, "b": 16.35, "c": 7.184, "beta": 122.34}, "sites": [["Sr", "4e", 0, 0.0575, 0.25], ["Sr", "4e", 0, 0.5646, 0.25], ["Sr", "4e", 0, 0.8118, 0.25], ["Si", "8f", 0.1542, 0.32, 0.3462], ["P", "8f", 0.2451, 0.4307, 0.2546], ["P", "8f", 0.2467, 0.1973, 0.2867]], "relaxed_in": "r²SCAN+rVV10", "starting_structure": "a guess, made by putting other elements into another crystal's structure, and relaxing or resizing it with learned potentials"}, "values": {"gap_slope_with_pressure_meV_per_GPa": -32.7, "gap_slope_with_log_volume_eV": 1.76, "least_direct_gap_slope_with_log_volume_eV": 2.75, "hydrostatic_bulk_modulus_GPa": 53.6}, "ground_state": {"method": "r²SCAN+rVV10", "program": "dft", "energy_above_hull_meV_per_atom": 0, "band_gap_eV": 1.17, "magnetic_order": "none"}, "notes_on_the_results": {"notes": ["With 2% less and more volume (steps of 0.02 in ln V), and the shape and atoms relaxed, the pressure changes by +1.12 and −1.02 GPa, which is a bulk modulus of 53.6 GPa. Each 1% of volume changes a by 0.30%, b by 0.32% and c by 0.38%, and the angles too.", "The r²SCAN+rVV10 gap changes by −36 meV when squeezed and by +34 meV when stretched, so dE/d ln V is 1.76 eV and dE/dP is −32.7 meV per GPa.", "The least direct gap changes by −56 meV when squeezed and by +54 meV when stretched, so its dE/d ln V is 2.75 eV and its dE/dP is −51.3 meV per GPa."]}, "run_times": {"this_property": ["r²SCAN+rVV10 relaxation in a fixed cell, 7 runs (18 atoms, 90 k-points): from 13 s (2 steps) to 36 s (5 steps) on 16 vCPUs (AMD EPYC), summing to 2.6 min.", "r²SCAN+rVV10 single point with band energies, 3 runs (18 atoms, 24 k-points): from 9 s (bands at 44 k-points) to 13 s (bands at 36 k-points) on 16 vCPUs (AMD EPYC), summing to 32 s.", "Together these used 50 vCPU-minutes."]}}